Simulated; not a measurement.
{"formula": "Li2WO3(TeO3)", "space_group": "P2_1/c", "property": "a U for most anions' p and metals' d shells, and the gap", "method": {"name": "ACBN0, starting from the crystal as relaxed in r²SCAN", "program": "Octopus 16.4; Quantum ESPRESSO 7.5", "run_in": "PBEsol+U by ACBN0", "as_run": ["Octopus calculated a U, less its J, for each shell below, from its own orbitals and occupations by ACBN0, self-consistently in PBEsol, without spin or spin–orbit coupling and with no atom moved."], "by_quantity": ["band gap: PBEsol with ACBN0's U's"], "in_general": "ACBN0 gives most anions' p shells and most metals' filled or filling d shells a U, from their Hartree–Fock energy, self-consistently in PBEsol without spin–orbit coupling. Its orbitals aren't orthogonalised, which can change gaps by 1 eV. A magnet starts from its ground state's order, and its orbitals' states aren't searched. On 67 crystals, four magnetic, our tests missed measured gaps by 0.5 eV on average, and by up to 2.4. Octopus calculates the U's and the bands, and Quantum ESPRESSO checks the gap with the same U's. Our own scripts read the gaps from them."}, "notes": ["Octopus calculated a U, less its J, for each shell below, from its own orbitals and occupations by ACBN0, self-consistently in PBEsol, without spin or spin–orbit coupling and with no atom moved.", "The band edges were sought on the k-mesh, and at the ground state's own edges and nearest valleys."], "structure": {"cell": {"a": 5.39, "b": 12.977, "c": 8.507, "beta": 124.83}, "sites": [["Li", "4e", 0.0423, 0.0674, 0.2391], ["Li", "4e", 0.262, 0.1449, 0.0192], ["W", "4e", 0.4756, 0.0926, 0.7567], ["Te", "4e", 0.1805, 0.7041, 0.932], ["O", "4e", 0.1582, 0.0564, 0.7629], ["O", "4e", 0.1928, 0.6924, 0.7092], ["O", "4e", 0.2214, 0.2486, 0.6917], ["O", "4e", 0.3058, 0.0211, 0.1622], ["O", "4e", 0.314, 0.0928, 0.5087], ["O", "4e", 0.3299, 0.6569, 0.4678]], "relaxed_in": "r²SCAN", "starting_structure": "a measured one from the Crystallography Open Database"}, "values": {"band_gap_by_ACBN0_in_eV": 3.98, "mean_U_of_the_most_electronegative_anion's_p_shell_by_ACBN0_in_eV": 7.9}, "notes_on_the_results": {"notes": ["Hubbard U: W 5d 0.31, O1 2p 7.99, O2 2p 7.69, O3 2p 7.68, O4 2p 8.14, O5 2p 8.01, O6 2p 7.74 and Te 5p 0.17 eV. No other shell gets one. A state counts towards a U by its share on that shell, so the U is smaller, often by half, where the shell's band mixes with another.", "Band gap: those U's give 3.98 eV (Quantum ESPRESSO, which checks it, gives 3.99 eV). It is indirect, and the least direct one is 4.05 eV. In plain PBEsol, on the same structure, the gap is 3.62 eV."]}, "run_times": {"this_calculation": ["Octopus, PBEsol ACBN0 self-consistent DFT+U ground state with a second run without U (40 atoms, 16 k-points, 32×42×76 real-space grid): 4.1 h on 32 vCPUs (Intel Xeon)."]}}